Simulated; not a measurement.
{"material": "amorphous Hf₀.₈Al₀.₂O₁.₉ on Ge", "family": "amorphous insulators on silicon, germanium and other cubic channels", "design": {"channel": "Ge", "host": "Hf", "guest": "Al", "share": 0.2, "nitrogen": 0}, "what": "one cell of amorphous Hf₀.₈Al₀.₂O₁.₉", "formula": "Al8Hf32O76", "method": "Quenched from the melt with the learned potential PET-MAD, which also gave the vibrations, and relaxed with its cell in r²SCAN (our DFT code). The gap with vibrations is from one snapshot, so its difference from the gap at rest is noisy. A gap is at Γ. It passes over one filled level for every 20 anions, and up to as many empty ones that are spread over fewer than ten atoms. The optical permittivity is from r²SCAN in VASP.", "check_against_measurements": {"summary": "This method failed its check, against internal photoemission from one group on 12 channels and photoemission from seven groups on silicon. Between channels, a change in the insulator's conduction edge over the channel's valence edge was 0.68 eV off (root mean square), where 0.5 was allowed and predicting no change gives 0.70. A change of insulator was 0.69 eV off for electrons, against 0.64, and 0.87 for holes, against 0.92. Without silica, both were about twice as far off as predicting no change. Against internal photoemission, the conduction edges of insulators other than silica lay 0.5 eV too low on silicon, on average, and 0.5 eV too high on germanium. Barriers for holes were 0.7 eV too high on average, and Al₂O₃'s and HfO₂'s on silicon 0.9 to 2.3 eV too high. Nine of the alloy channels weren't compared, SiGe among them. The channel's gap, which the barrier for electrons subtracts, is unchecked, as are the density, the permittivity and the bonds.", "properties": {}}, "caveats": ["By our own rule, a cell is partly crystallised if its cations' strongest Bragg peak is over half a perfect crystal's. Glassy ones have 0.15 to 0.4 of it, and some lie between.", "The hybrid's gaps of these glasses can miss those of real films by about 2 eV either way. Silica's is 9.9 eV against a measured 8.9 (Afanas'ev and Stesmans, 2000)."], "quench_ps": 13.8, "partly_crystallised": false, "density_g_cm3": 7.997, "optical_permittivity_zz": 3.853, "gap_ev": {"r2scan": 4.643, "hse06": 5.745, "dielectric_dependent_pbe0": 6.592, "dielectric_dependent_pbe0_with_vibrations": 6.288}, "cations": {"Al": {"anions_around": 4.375, "median_bond_angstrom": 1.781}, "Hf": {"anions_around": 6.188, "median_bond_angstrom": 2.1}}, "largest_force_left_ev_angstrom": 0.053, "structure_from_learned_potential": {"lattice_angstrom": [[11.426, 0.0, 0.0], [0.0, 11.426, 0.0], [0.0, 0.0, 11.426]], "sites_fractional": [["O", 0.5649, 0.1254, 0.2133], ["O", 0.3854, 0.8643, 0.7424], ["O", 0.1839, 0.7209, 0.5774], ["O", 0.3489, 0.6294, 0.714], ["O", 0.9679, 0.3404, 0.5919], ["O", 0.2033, 0.8465, 0.3462], ["O", 0.2623, 0.7257, 0.9251], ["Hf", 0.9846, 0.5945, 0.8392], ["O", 0.5761, 0.5792, 0.2931], ["O", 0.9397, 0.4207, 0.3627], ["O", 0.0211, 0.0989, 0.7031], ["O", 0.8145, 0.9683, 0.4025], ["O", 0.157, 0.3055, 0.4556], ["O", 0.2785, 0.908, 0.1328], ["Hf", 0.8533, 0.291, 0.2906], ["O", 0.2074, 0.4895, 0.5962], ["Hf", 0.5038, 0.7186, 0.693], ["Hf", 0.2999, 0.385, 0.3729], ["O", 0.8038, 0.5909, 0.8132], ["O", 0.89, 0.9825, 0.8562], ["O", 0.8269, 0.8578, 0.0214], ["Hf", 0.6564, 0.8847, 0.9839], ["Hf", 0.9697, 0.0196, 0.332], ["Hf", 0.4569, 0.0063, 0.8192], ["Hf", 0.6222, 0.7483, 0.2544], ["O", 0.9207, 0.1741, 0.4298], ["Hf", 0.7377, 0.8455, 0.5116], ["O", 0.7804, 0.6704, 0.1835], ["O", 0.5926, 0.8508, 0.3967], ["Al", 0.197, 0.0349, 0.1114], ["Hf", 0.7627, 0.1161, 0.5148], ["Hf", 0.5293, 0.1873, 0.3774], ["O", 0.5622, 0.3176, 0.5237], ["O", 0.5901, 0.8587, 0.6204], ["O", 0.4301, 0.3842, 0.7222], ["O", 0.4397, 0.8015, 0.2335], ["Al", 0.1242, 0.5498, 0.2165], ["O", 0.6003, 0.6047, 0.5972], ["O", 0.181, 0.2568, 0.7212], ["O", 0.4343, 0.5653, 0.0545], ["Hf", 0.9712, 0.9295, 0.7087], ["O", 0.3894, 0.5156, 0.4652], ["Al", 0.1729, 0.8564, 0.4956], ["O", 0.229, 0.6543, 0.1675], ["O", 0.0007, 0.6851, 0.9831], ["Al", 0.9943, 0.706, 0.5875], ["O", 0.7471, 0.4943, 0.4677], ["O", 0.3119, 0.4097, 0.9291], ["O", 0.6419, 0.923, 0.1721], ["Hf", 0.4644, 0.9082, 0.4981], ["Hf", 0.0515, 0.466, 0.5016], ["Hf", 0.9246, 0.7469, 0.1212], ["Al", 0.2834, 0.7859, 0.2271], ["O", 0.5909, 0.0657, 0.4951], ["O", 0.1522, 0.5346, 0.8387], ["O", 0.4941, 0.1341, 0.7143], ["O", 0.1211, 0.4731, 0.0796], ["Hf", 0.3359, 0.2846, 0.058], ["O", 0.4907, 0.961, 0.9937], ["O", 0.1287, 0.0773, 0.2447], ["Hf", 0.5663, 0.4838, 0.4508], ["Hf", 0.2528, 0.0683, 0.3764], ["O", 0.569, 0.7198, 0.8553], ["O", 0.2927, 0.3672, 0.2008], ["O", 0.3305, 0.1181, 0.1302], ["O", 0.3498, 0.2127, 0.4075], ["Hf", 0.8453, 0.5763, 0.33], ["Al", 0.3055, 0.6164, 0.5594], ["O", 0.8311, 0.7352, 0.6156], ["O", 0.7602, 0.7212, 0.3887], ["O", 0.169, 0.5062, 0.356], ["O", 0.8513, 0.1012, 0.2056], ["O", 0.6464, 0.5096, 0.9988], ["Hf", 0.0652, 0.2069, 0.5692], ["O", 0.6741, 0.2682, 0.8725], ["Al", 0.5504, 0.6326, 0.9804], ["O", 0.0312, 0.7517, 0.7469], ["Hf", 0.7484, 0.4309, 0.8831], ["O", 0.2895, 0.9622, 0.5232], ["O", 0.6427, 0.9841, 0.8303], ["Hf", 0.918, 0.0196, 0.0345], ["O", 0.9721, 0.6247, 0.4532], ["O", 0.9753, 0.2869, 0.1695], ["O", 0.4063, 0.744, 0.5262], ["O", 0.922, 0.433, 0.9168], ["O", 0.9737, 0.9075, 0.1865], ["Hf", 0.2257, 0.7744, 0.769], ["O", 0.6971, 0.4254, 0.7149], ["O", 0.1515, 0.9381, 0.7728], ["Hf", 0.0231, 0.3266, 0.0172], ["O", 0.6011, 0.7405, 0.0722], ["Hf", 0.4505, 0.9738, 0.1661], ["O", 0.5025, 0.3678, 0.3168], ["O", 0.7405, 0.188, 0.6721], ["O", 0.7312, 0.0624, 0.0193], ["O", 0.3182, 0.0931, 0.8766], ["O", 0.1659, 0.2364, 0.9784], ["Hf", 0.1532, 0.1116, 0.8404], ["Hf", 0.5703, 0.2877, 0.6982], ["Hf", 0.7632, 0.1171, 0.8356], ["Hf", 0.7777, 0.562, 0.6329], ["O", 0.0935, 0.023, 0.9978], ["Al", 0.7007, 0.0678, 0.1736], ["O", 0.5032, 0.3153, 0.074], ["O", 0.9897, 0.6192, 0.2267], ["O", 0.021, 0.8582, 0.54], ["O", 0.7091, 0.2153, 0.3703], ["O", 0.4208, 0.0124, 0.3455], ["O", 0.82, 0.9764, 0.6214], ["Hf", 0.2643, 0.4129, 0.7512], ["Hf", 0.2609, 0.5699, 0.0016], ["O", 0.7417, 0.4111, 0.2179], ["O", 0.9169, 0.1862, 0.9452], ["Hf", 0.5737, 0.4434, 0.161], ["O", 0.9687, 0.5567, 0.6534], ["O", 0.0975, 0.0528, 0.4621]]}, "structure_after_r2scan": {"lattice_angstrom": [[11.313, -0.251, -0.249], [-0.251, 11.444, -0.124], [-0.249, -0.124, 11.469]], "sites_fractional": [["O", 0.5659, 0.1246, 0.2106], ["O", 0.3898, 0.8621, 0.7489], ["O", 0.1866, 0.7178, 0.5845], ["O", 0.3582, 0.6265, 0.7163], ["O", 0.9758, 0.3361, 0.595], ["O", 0.2052, 0.8431, 0.3529], ["O", 0.2843, 0.724, 0.9358], ["Hf", 0.9886, 0.5932, 0.8425], ["O", 0.5737, 0.5805, 0.295], ["O", 0.9324, 0.4233, 0.3659], ["O", 0.0332, 0.0938, 0.7034], ["O", 0.8159, 0.9699, 0.404], ["O", 0.1582, 0.3089, 0.4565], ["O", 0.2676, 0.9024, 0.1395], ["Hf", 0.8484, 0.2926, 0.2869], ["O", 0.2079, 0.4921, 0.5989], ["Hf", 0.5106, 0.7264, 0.6926], ["Hf", 0.2936, 0.3807, 0.3597], ["O", 0.8059, 0.5931, 0.8149], ["O", 0.8855, 0.98, 0.852], ["O", 0.8177, 0.8496, 0.0119], ["Hf", 0.6441, 0.8777, 0.9803], ["Hf", 0.9656, 0.0274, 0.3304], ["Hf", 0.4495, 0.0146, 0.8223], ["Hf", 0.6198, 0.7498, 0.2549], ["O", 0.9242, 0.1783, 0.4255], ["Hf", 0.7439, 0.8459, 0.5133], ["O", 0.7728, 0.6705, 0.1824], ["O", 0.5942, 0.8493, 0.3994], ["Al", 0.1907, 0.0278, 0.1155], ["Hf", 0.7691, 0.1202, 0.5124], ["Hf", 0.5275, 0.189, 0.3732], ["O", 0.5543, 0.3189, 0.5195], ["O", 0.5987, 0.8633, 0.6202], ["O", 0.4387, 0.3836, 0.7284], ["O", 0.4372, 0.8022, 0.2344], ["Al", 0.1161, 0.5502, 0.2135], ["O", 0.6019, 0.6103, 0.5997], ["O", 0.1925, 0.2594, 0.721], ["O", 0.4401, 0.5565, 0.0598], ["Hf", 0.9746, 0.9252, 0.712], ["O", 0.3855, 0.5139, 0.4634], ["Al", 0.1806, 0.851, 0.5031], ["O", 0.2307, 0.6496, 0.1725], ["O", 0.001, 0.6873, 0.9866], ["Al", 0.0024, 0.7049, 0.5919], ["O", 0.7442, 0.5004, 0.4686], ["O", 0.3071, 0.4095, 0.9288], ["O", 0.6392, 0.9221, 0.1722], ["Hf", 0.4719, 0.9138, 0.4977], ["Hf", 0.0507, 0.4647, 0.5025], ["Hf", 0.9165, 0.7461, 0.1185], ["Al", 0.2807, 0.7844, 0.2338], ["O", 0.5939, 0.0699, 0.4921], ["O", 0.1606, 0.548, 0.8376], ["O", 0.4837, 0.1271, 0.7018], ["O", 0.1139, 0.4767, 0.0741], ["Hf", 0.3363, 0.2712, 0.0445], ["O", 0.4818, 0.9578, 0.9935], ["O", 0.1267, 0.0737, 0.2454], ["Hf", 0.5621, 0.4852, 0.4485], ["Hf", 0.2531, 0.0593, 0.3774], ["O", 0.5757, 0.7223, 0.8598], ["O", 0.2892, 0.3568, 0.1873], ["O", 0.3275, 0.1119, 0.1293], ["O", 0.3457, 0.2115, 0.3993], ["Hf", 0.8416, 0.5782, 0.3293], ["Al", 0.3075, 0.6154, 0.5606], ["O", 0.8405, 0.7409, 0.6205], ["O", 0.7656, 0.725, 0.3874], ["O", 0.1638, 0.4995, 0.349], ["O", 0.8474, 0.1055, 0.2067], ["O", 0.6458, 0.5088, 0.9933], ["Hf", 0.0764, 0.2087, 0.5716], ["O", 0.6701, 0.2651, 0.8652], ["Al", 0.5506, 0.6275, 0.9785], ["O", 0.039, 0.751, 0.7548], ["Hf", 0.7444, 0.4322, 0.8782], ["O", 0.2969, 0.9635, 0.5274], ["O", 0.6286, 0.9849, 0.8288], ["Hf", 0.9122, 0.0139, 0.0293], ["O", 0.9775, 0.6261, 0.4553], ["O", 0.9723, 0.2947, 0.1699], ["O", 0.4064, 0.7462, 0.5305], ["O", 0.9203, 0.4294, 0.9106], ["O", 0.9642, 0.9095, 0.1829], ["Hf", 0.2322, 0.7667, 0.7809], ["O", 0.697, 0.4234, 0.7086], ["O", 0.1676, 0.9383, 0.7872], ["Hf", 0.0162, 0.3245, 0.0165], ["O", 0.5903, 0.7393, 0.075], ["Hf", 0.4467, 0.9713, 0.1643], ["O", 0.5009, 0.3673, 0.3113], ["O", 0.7395, 0.1858, 0.6704], ["O", 0.7273, 0.0551, 0.0163], ["O", 0.3323, 0.1257, 0.8905], ["O", 0.1553, 0.2385, 0.974], ["Hf", 0.161, 0.1143, 0.8413], ["Hf", 0.5675, 0.2818, 0.69], ["Hf", 0.7591, 0.1157, 0.8323], ["Hf", 0.7774, 0.5659, 0.6354], ["O", 0.0894, 0.0248, 0.9964], ["Al", 0.6972, 0.0667, 0.167], ["O", 0.505, 0.3103, 0.0687], ["O", 0.9844, 0.6208, 0.2248], ["O", 0.0316, 0.8585, 0.5507], ["O", 0.7089, 0.2245, 0.3769], ["O", 0.4224, 0.0127, 0.345], ["O", 0.8279, 0.9811, 0.6201], ["Hf", 0.2748, 0.4209, 0.752], ["Hf", 0.2633, 0.5675, 0.0079], ["O", 0.7404, 0.4162, 0.2173], ["O", 0.9053, 0.1833, 0.946], ["Hf", 0.5692, 0.4455, 0.1576], ["O", 0.9673, 0.5564, 0.6545], ["O", 0.0991, 0.056, 0.4621]]}, "run_times": ["r²SCAN and HSE06 on the channel's crystal in our DFT code (8 atoms): 44 s on 16 vCPUs (Intel Xeon).", "melt, quench and vibrations of the glass with PET-MAD, 6 runs (116 atoms): 1,861 to 2,797 s each on 4 vCPUs (AMD EPYC).", "r²SCAN relaxation of the glass in our DFT code, 6 runs (116 atoms): 190 to 754 s each on 16 vCPUs (AMD EPYC, Intel Xeon).", "levels of the glass in our DFT code, once with HSE06 and twice with dielectric-dependent PBE0, 6 runs (116 atoms): 586 to 992 s each on 16 vCPUs (AMD EPYC, Intel Xeon).", "melt and quench of the insulator on the channel with PET-MAD, 10 runs (220 atoms): 719 to 1,246 s each on 16 vCPUs (AMD EPYC, Intel Xeon).", "r²SCAN relaxation of the stack in our DFT code, 10 runs (220 atoms): 280 to 566 s each on 16 vCPUs (AMD EPYC, Intel Xeon)."]}